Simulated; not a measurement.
{"formula": "LaRu4Ge6", "space_group": "I-42m", "property": "optical response and colour of a metal", "method": {"name": "r²SCAN", "program": "dft", "known_error": "In our tests on 21 metals, its reflectance near 633 nm missed the measured one by 4 percentage points in the median, but by 19 to 28 in copper, TiN and AuAl₂, and in an earlier test by 38 in VN."}, "notes": ["The spectrum is that of independent particles, without local fields or spin–orbit coupling. The free electrons' damping isn't calculated, but taken as 0.1 eV. The transitions between bands are smeared by 0.1 eV, and their lifetimes, which would smooth peaks and dips, are left out.", "A reflectance is a flat surface's at normal incidence, and the colour is that of its mirror reflection in daylight. They and ε are means over polarisations. The film is free-standing and has that mean ε, and the sunlight is AM1.5G. The sphere is far smaller than the wavelength, and a value for a range is a mean over photon energy.", "r²SCAN misplaces the f levels of La, so the transitions from or to them are unreliable.", "The lowest plasmon is taken as the first energy at which ε₁ rises through zero with an ε₂ under 2, or under 5 if that zero is sharp. The strongest peak of energy loss can lie far higher. Over 8 eV ε₁ often grazes zero, so the plasmon can be many eV wide, and another zero could have counted. Its energy hasn't been tested against measurement."], "values": {"unscreened_plasma_energy_of_free_electrons_eV": 1.84, "polarisation_of_plasmon_and_onset": "none, as they are those of the mean ε", "lowest_plasmon_eV": 17.54, "interband_onset_eV": null, "reflectance_percent": {"450 nm": 49, "550 nm": 49, "633 nm": 45, "650 nm": 45}, "permittivity_at_633_nm": {"ε1": 16, "ε2": 14}, "interband_ε2": {"0.5 eV": 46, "0.75 eV": 17, "1 eV": 14, "1.25 eV": 11, "1.5 eV": 15, "2 eV": 14, "3 eV": 22, "5 eV": 13}, "colour_CIELAB": {"L*": 75, "a*": -3, "b*": -2, "C*": 3}, "sunlight_absorbed_by_an_opaque_piece_percent": 53, "daylight_through_a_10_nm_film_percent": 22, "width_of_hyperbolic_range_eV": 0.0, "absorption_of_a_small_sphere_in_water_um2_per_um3": {"400 to 700 nm": 7.6, "700 to 1350 nm": 3.5}, "mean_interband_ε2_from_800_to_2500_nm": 18}, "structure": {"cell": {"a": 6.555, "c": 9.091}, "sites": [["La", "2a", 0, 0, 0], ["Ru", "8i", 0.1703, 0.1703, 0.4129], ["Ge", "4c", 0, 0.5, 0], ["Ge", "8i", 0.1823, 0.1823, 0.6967]], "relaxed_in": "r²SCAN", "starting_structure": "a calculated one from the Open Quantum Materials Database"}, "ground_state": {"method": "r²SCAN", "program": "dft", "energy_above_hull_meV_per_atom": 57, "magnetic_order": "none"}, "notes_on_the_results": {"notes": ["The free electrons' plasma energy is 1.84 eV (1.8 across c and 1.9 along c). The mean ε₁ first rises through zero at 0.19 eV, but with an ε₂ of 54 that is too damped to count as a plasmon. The lowest zero that is sharp, or has little loss, is the plasmon at 17.54 eV.", "Up to 8 eV, the mean ε₂ of the transitions between bands has local peaks of 49 at 0.4 eV and 23 at 3.1 eV. It is already over 1 at 0.3 eV, the lowest energy that is looked at, so no onset is given. A clear window, in which it stays under 1 just above the plasmon, is looked for only where the plasmon lies under 5 eV.", "Between 0.5 and 5 eV, a small sphere of it in water absorbs with its most prominent peak at 0.76 eV, where its cross-section for each volume is 4.0 μm² per μm³ and ε is 3.5 + 18i for the polarisation that absorbs most. By 5 eV that cross-section has risen further, to 41. The sphere's plasmon needs ε₁ near −3.5 and a small ε₂.", "From 3.63 eV to 4.32 eV, ε₁ is negative for one polarisation and positive for another, and that is the widest of several such stretches. But to count as hyperbolic it has to be larger in size than ε₂ in both, and no such range is 0.05 eV wide. Within that stretch it comes nearest at 4.08 eV, where ε is −1.2 + 14i across c and 1.5 + 15i along c."]}, "run_times": {"this_property": ["r²SCAN single point with independent-particle optics (11 atoms, 7×7×7 k-mesh, 170 bands, k·p interpolation between the k-points): 2.5 min on 4 vCPUs (AMD EPYC)."]}}